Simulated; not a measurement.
{"formula": "SrZnBi2", "space_group": "I4/mmm", "property": "surface energy and work function", "of": {"face": "(0 0 1)", "terminations": ["Sr, with Bi at 1.26 Å beneath it as cut", "2 Bi, with Sr at 2.70 Å beneath it as cut"]}, "method": {"name": "r²SCAN+rVV10 on a slab", "program": "dft", "known_error": "In our r²SCAN tests, work functions were 0.2 eV too low on average and up to 0.7 (37 faces of 16 crystals), and five elements' mean surface energies within 21% of measurement; compounds' are untested."}, "notes": ["The surface stress is rough: in our test on one face of a metal, it went from 0.8 to 1.9 N/m with the mesh and the thickness.", "The cut breaks 19.4 Sr–Bi (3.53 Å) bonds per nm², for the two new faces together.", "The slab's two sides differ, so its energy and stress are their means, and any pair of numbers is in the order of the terminations.", "The slab is bare and stoichiometric. A learned potential (PET-OMat) chose its cut and starting positions, from which r²SCAN+rVV10 relaxed it, with its middle held. A reconstruction may have been missed, and no other thickness was tried.", "The values leave out spin–orbit coupling."], "values": {"mean_surface_energy_J_per_m2": 0.91, "work_function_eV": [2.22, 4.98], "mean_tensile_surface_stress_averaged_over_directions_N_per_m": -1.2, "outer_atoms_move_out_from_slab_middle_A": [{"Sr": -0.63}, {"Bi": 0.1}]}, "structure": {"cell": {"a": 4.539, "c": 22.73}, "sites": [["Sr", "4e", 0, 0, 0.1188], ["Zn", "4d", 0, 0.5, 0.25], ["Bi", "4c", 0, 0.5, 0], ["Bi", "4e", 0, 0, 0.3258]], "relaxed_in": "r²SCAN+rVV10", "starting_structure": "a calculated one from the Materials Project", "slab": {"atoms": 16, "thickness_A": 22.7, "surface_cell": {"a": 4.54, "b": 4.54, "gamma": 90.0}}}, "ground_state": {"method": "r²SCAN+rVV10", "program": "dft", "energy_above_hull_meV_per_atom": 18, "magnetic_order": "none"}, "notes_on_the_results": {"notes": ["Another cut of this face gives 0.77 J/m², as the mean of its two sides.", "Another cut of this face gives 0.83 J/m².", "The remaining notes are on the crystal's structure and ground state.", "Spin–orbit coupling takes the ground state's density of states at the Fermi level from 0.16 to 0.19 per eV per atom."]}, "run_times": {"this_property": ["The learned potential PET-OMat, first guess at the structure, which DFT may not use (8 atoms): 8 s on 4 vCPUs (Intel Xeon).", "The learned potential PET-OMat, screening and relaxations of candidate slabs, 4 runs (at most 112 atoms): from 32 s (1 face) to 5.8 min (13 faces) on 16 vCPUs, summing to 8.9 min.", "r²SCAN+rVV10 relaxation in a fixed cell, 8 runs (cell with vacuum): from 16 s (16 atoms, 64 k-points, 5 steps) to 2.8 min (48 atoms, 16 k-points, 7 steps) on 16 vCPUs (AMD EPYC), summing to 13 min.", "r²SCAN+rVV10 single point, 15 runs: from 18 s (16 atoms, 144 k-points, cell with vacuum) to 2.0 min (48 atoms, 36 k-points, cell with vacuum) on 16 vCPUs (AMD EPYC), summing to 16 min.", "Together these used 10 vCPU-hours.", "These runs were for 8 cuts of its faces together."]}}